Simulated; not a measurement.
{"formula": "CaCuW2O8", "space_group": "P-1", "property": "refractive index and optical absorption", "method": {"name": "r²SCAN by independent particles, moved to HSE06's gap, without excitons, local fields, phonons or spin–orbit coupling", "program": "dft", "known_error": "We have no test on magnets, and in our tests on 54 other crystals with direct gaps over 1.2 eV, it missed the refractive index measured below the gap by 3% on average."}, "notes": ["The onsets share the error of HSE06's gap. In our tests on nine magnetic oxides of copper, HSE06's gap was always wider than the measured one, by 1.4 eV on average.", "The remaining notes are on the crystal's structure and ground state.", "r²SCAN can choose the wrong magnetic order, or give one to a crystal that really has none."], "caution": "Some of these results are doubtful; see the notes after them.", "values": {"refractive_index_at_long_wavelengths": 2.05, "electronic_permittivity": 4.2, "refractive_index_at_589_nm": 2.1, "refractive_index_at_589_nm_by_polarisation": {"at 16° from c": 1.96, "at 19° from a": 2.14, "nearly perpendicular to the ac plane": 2.21}, "birefringence_at_long_wavelengths": 0.222, "birefringence_at_589_nm": 0.254, "abbe_number": 25, "onset_of_direct_absorption_at_1_per_μm_eV": 3.74, "onset_above_band_gap_eV": 0.13, "onset_of_direct_absorption_at_10_per_μm_eV": 3.75, "direct_absorption_at_589_nm_per_μm": 0, "efficiency_of_an_ideal_solar_cell_0.5_μm_thick_by_direct_absorption_percent": 0.4}, "structure": {"cell": {"a": 4.853, "b": 5.947, "c": 6.13, "alpha": 68.31, "beta": 88.49, "gamma": 67.88}, "sites": [["Ca", "1a", 0, 0, 0], ["Cu", "1f", 0.5, 0, 0.5], ["W", "2i", 0.2449, 0.5196, 0.6721], ["O", "2i", 0.1615, 0.2977, 0.4884], ["O", "2i", 0.2015, 0.3048, 0.9439], ["O", "2i", 0.2858, 0.7821, 0.7312], ["O", "2i", 0.3565, 0.6992, 0.323]], "relaxed_in": "r²SCAN", "starting_structure": "a calculated one from the Alexandria database"}, "ground_state": {"method": "r²SCAN", "program": "dft", "energy_above_hull_meV_per_atom": 40, "magnetic_order": "antiferromagnetic"}, "notes_on_the_results": {"notes": ["Every transition is moved up by 2.06 eV, which makes the least direct gap 3.74 eV, as in HSE06. The band gap in HSE06 is 3.61 eV, and without phonons nothing is absorbed between the two.", "The transition across r²SCAN's least direct gap is weak: its Kane energy 2|p|²/m is 0.31 eV, as a mean over polarisations. No transition at that point up to 3.0 eV higher has a mean Kane energy of 1 eV. But absorption is strong just above that gap, so the transition across the least direct gap doesn't describe the edge.", "Some polarisation reaches 1 per μm at 3.74 eV, and at 3.86 eV all of them do, a spread of 0.13 eV. The first polarisation lies at 42° from a and the last at 18° from c, 87° apart.", "Up to 11 eV, the mean ε₂, smoothed by 0.1 eV, has peaks of 2.0 at 3.9 eV, 1.5 at 5.3 eV and 5.7 at 7.8 eV.", "The shift exceeds the gap that it corrects, so the strength of the absorption near the edge is uncertain. Where that absorption is strong, the index is uncertain too, even at long wavelengths. In a magnet one shift for all transitions is crude, and those within an ion's own shell, which colour many such crystals, are missing. If p, d or f levels of W form a band edge, spin–orbit coupling mixes them, which can brighten a weak or forbidden transition, though not one that parity forbids, and can shrink the spread between polarisations.", "The remaining notes are on the crystal's structure and ground state.", "Without a U, the gap in r²SCAN of a compound with moments on an open d shell can be several times too narrow."]}, "run_times": {"this_property": ["HSE06 single point with band energies (24 atoms, 36 k-points, bands at 6 k-points, spin-polarised): 74 s on 16 vCPUs (AMD EPYC).", "r²SCAN single point with independent-particle optics (24 atoms, 144 k-points, 203 bands, k·p interpolation between the k-points, spin-polarised): 2.3 min on 16 vCPUs (AMD EPYC).", "r²SCAN single point with independent-particle optics (24 atoms, 144 k-points, 1 k-point for the optics, 64 empty bands, spin-polarised): 1.8 min on 16 vCPUs (AMD EPYC).", "Together these used 86 vCPU-minutes."]}}